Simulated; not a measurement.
{"formula": "C14H12BrF3O2", "space_group": "P2_1", "property": "orbital make-up of the electronic states", "method": {"name": "r²SCAN+rVV10, with Löwdin's projections of the states", "program": "our DFT code", "known_error": "In our tests on 61 crystals, our DFT code and VASP agreed within 0.05 eV on a centre and 1 point on a share nine times in ten, but another choice of orbitals often changes a share by 10 to 60% of itself, and typically moves a centre by 0.1 eV, or by 0.3 for an early metal's d and 0.7 for a metal's p."}, "notes": ["Our DFT code projects the states on free atoms' orbitals, made orthogonal by Löwdin's method, and our own script averages over energy, so counts and shares are approximate.", "A shell's centre is the mean energy of the middle 80% of its filled states, over all its element's atoms, and its marks are the means around their 10% and 90% points. Its count includes its share of the bonds, so a formally empty shell has one too.", "What a shell has below the lowest energy that is counted, as in the 2s bands of N, O and F, is left out, so its count can be short.", "Energies are from the valence-band top, and states are counted down to −12 eV. A shell may have gaps between its marks, so its centre is a mean and needn't be a level. Weight in a distant band can pull a mark far out, and the centre too.", "The shares of the highest filled and the lowest empty state are means over any states that are degenerate with them. Those within 0.3 eV can differ, since a flatter band nearby can outweigh that state.", "The rest of the states lies in shells that aren't named, such as most elements' outer s, or in no orbital, as between the atoms.", "These states are calculated without spin–orbit coupling, which would split Br 4p.", "The remaining notes are on the crystal's structure and ground state.", "In a crystal of molecules, the gap in r²SCAN+rVV10 was typically 35 to 45% narrower than by G₀W₀ in our tests."], "values": {"filled_shells": {"C 2p": {"electrons_per_atom": 2.7, "centre_eV": -4.68, "lower_mark_eV": -9.4, "upper_mark_eV": -1.0}, "H 1s": {"electrons_per_atom": 0.7, "centre_eV": -4.88, "lower_mark_eV": -9.7, "upper_mark_eV": -2.5}, "O 2p": {"electrons_per_atom": 4.4, "centre_eV": -4.15, "lower_mark_eV": -8.6, "upper_mark_eV": -0.9}, "Br 4p": {"electrons_per_atom": 5.0, "centre_eV": -1.83, "lower_mark_eV": -5.0, "upper_mark_eV": -0.3}, "F 2p": {"electrons_per_atom": 5.3, "centre_eV": -6.01, "lower_mark_eV": -9.7, "upper_mark_eV": -4.1}}, "shares_within_0.3_eV_of_the_valence_band_top_percent": {"C 2p": 65, "Br 4p": 25, "O 2p": 7, "H 1s": 2, "F 2p": 1, "the rest": 1}, "shares_within_0.3_eV_of_the_conduction_band_bottom_percent": {"C 2p": 73, "O 2p": 14, "H 1s": 5, "F 2p": 2, "the rest": 6}, "shares_of_the_highest_filled_state_percent": {"C 2p": 66, "Br 4p": 32, "H 1s": 1, "O 2p": 1, "the rest": 1}, "shares_of_the_lowest_empty_state_percent": {"C 2p": 74, "O 2p": 13, "H 1s": 5, "F 2p": 2, "the rest": 7}}, "structure": {"cell": {"a": 7.831, "b": 9.422, "c": 9.585, "beta": 110.11}, "sites": [["C", "2a", 0.0102, 0, 0.1579], ["C", "2a", 0.0288, 0.5929, 0.7447], ["C", "2a", 0.0833, 0.372, 0.8752], ["C", "2a", 0.1581, 0.5602, 0.6808], ["C", "2a", 0.2154, 0.3364, 0.8137], ["C", "2a", 0.2312, 0.0396, 0.6296], ["C", "2a", 0.2513, 0.4322, 0.7161], ["C", "2a", 0.3182, 0.1975, 0.8567], ["C", "2a", 0.3701, 0.1343, 0.7321], ["C", "2a", 0.3734, 0.8, 0.0437], ["C", "2a", 0.3768, 0.6294, 0.3812], ["C", "2a", 0.4604, 0.2613, 0.1344], ["C", "2a", 0.4668, 0.6699, 0.2723], ["C", "2a", 0.492, 0.2101, 0.9955], ["H", "2a", 0.0507, 0.2987, 0.9498], ["H", "2a", 0.1134, 0.0236, 0.1098], ["H", "2a", 0.1011, 0.0957, 0.5939], ["H", "2a", 0.2601, 0.0056, 0.532], ["H", "2a", 0.1852, 0.633, 0.6036], ["H", "2a", 0.2296, 0.1216, 0.8846], ["H", "2a", 0.2125, 0.9469, 0.6915], ["H", "2a", 0.3505, 0.407, 0.6642], ["H", "2a", 0.3729, 0.1867, 0.1652], ["H", "2a", 0.3953, 0.3654, 0.118], ["H", "2a", 0.4118, 0.7691, 0.7732], ["H", "2a", 0.4491, 0.6027, 0.9852], ["O", "2a", 0.2834, 0.8952, 0.9713], ["O", "2a", 0.3533, 0.7689, 0.1764], ["Br", "2a", 0.1013, 0.2664, 0.3072], ["F", "2a", 0.2018, 0.5915, 0.3108], ["F", "2a", 0.3722, 0.7401, 0.47], ["F", "2a", 0.4579, 0.5214, 0.4698]], "relaxed_in": "r²SCAN+rVV10", "starting_structure": "a measured one from the Crystallography Open Database"}, "ground_state": {"method": "r²SCAN+rVV10", "program": "our DFT code", "energy_above_hull_meV_per_atom": 236, "magnetic_order": "none"}, "notes_on_the_results": {"notes": ["The remaining notes are on the crystal's structure and ground state.", "Its volume ends 7% smaller than in the measured structure from which it began. The calculation leaves out thermal and zero-point expansion."]}, "run_times": {"this_property": ["Our DFT code, r²SCAN+rVV10 single point with density of states (64 atoms, 36 k-points, 288-point k-mesh for the density of states): 3.6 min on 16 vCPUs (AMD EPYC)."]}}